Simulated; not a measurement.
{"title": "Y in place of Al, by its depth in AlN(0001)-2×2 with Al adatoms", "sort": "surface segregation", "process": "epitaxy on AlN from the vapour, or its doping, pretreatment or contamination", "equation": "Y (deep) + Al (shallow) → Y (shallow) + Al (deep)", "surface": "AlN(0001)-2×2 with Al adatoms: the face that ends in Al, with one adatom over a second-layer atom (the T4 site) and one rest atom in each 2×2 unit. It is clean.", "series": [{"series": "surface segregation, as the dopant changes (its sublattice: cation sites; crystal: AlN; face: (0001)-2×2 with metal adatoms; cover: none)", "what_changes": "the dopant", "here": "Y"}, {"series": "surface segregation, as the crystal changes (dopant: Y; its sublattice: cation sites; face: (0001)-2×2 with metal adatoms; cover: none)", "what_changes": "the crystal", "here": "AlN"}, {"series": "surface segregation, as the face changes (dopant: Y; its sublattice: cation sites; crystal: AlN; cover: none)", "what_changes": "the face", "here": "(0001)-2×2 with metal adatoms"}], "method": {"slab": "The slab has 10 atomic layers, and was built at the bulk's r²SCAN+rVV10 lattice constants. Its lowest two layers are held, as is the underside's ending of H on three dangling bonds in four and BF₃ on the fourth. The top's reconstruction and cover were chosen, and weren't tested against others. The dopant was relaxed from the lattice's sites. No other form, such as an interstitial, was searched for. For this record DFT relaxed all but the 45 held atoms of the slab's 144 (Al₆₂YB₃N₆₀H₉F₉), in a periodic cell of 10.75 by 10.75 Å at 120° (1.00 nm²) that is 27.5 Å high. Any DFT that went into making the slab beforehand, as for its lattice constants, was done in our DFT code, another plane-wave PAW code.", "dft": "Plane-wave PAW DFT in VASP 6.6.1, with a cutoff of 500 eV, a 2×2 mesh of k-points shifted from Γ by 0.5 and 0.5 of a step, Gaussian smearing of 0.02 eV and a dipole correction. The PAW datasets are VASP's Al, B_GW, F_GW_new, H_GW, N_GW_new and Y_sv, whose projectors are applied in real space on slabs. Structures were converged on r²SCAN+rVV10's own forces, to 0.03 eV/Å unless a doubt says otherwise, by our optimiser, in which a learned potential only chooses the next point. Each energy is then a single point from a fresh start, with its total moment held at a whole number. Where a closed shell on a slab had orbitals that polarise easily, or a narrow gap, a start with opposed moments was tried too, and a triplet if that won, if the gap was narrow or, in r²SCAN+rVV10, if one atom had filled and empty levels close together. A molecule with a small gap was tried at other total moments. Other methods began from r²SCAN+rVV10's moments, and on a slab kept an open shell's total. The lowest state is given, and that search can miss a lower one. The values in HSE06-D3(BJ), rev-vdW-DF2 and RPBE are such single points on r²SCAN+rVV10's structures, and not those methods' own minima or saddles. RPBE has no dispersion term, so can put a state that dispersion binds, as it does a large adsorbed molecule, far too high. Short launches in RPBE start each run, seed its spins, and print the charges of r²SCAN+rVV10's orbitals, which they then hold still. Their energies and forces, of which VASP can warn, aren't used.", "search": "Each slab was relaxed by DFT from the built lattice, with no search for rebuilt forms, so a lower form may exist."}, "known_errors": ["This sort of step missed our check against measurements. Against 6 measured segregation enthalpies on Si(001) and Ge(001), r²SCAN+rVV10 was off by 0.29 eV on average (53% of their mean size), and too low in 4. On the same structures the error was 0.30 eV (53%) in HSE06-D3(BJ), 0.26 eV (47%) in rev-vdW-DF2, 0.28 eV (51%) in RPBE. Of 9 differences over 0.3 eV between those cases, r²SCAN+rVV10 had the right sign in 8, and was off by 0.39 eV (72%) on average. The references are all one laboratory's, from growth that may not have reached equilibrium, and no compound was checked. These checks, and any counts of repeated searches, are from calculations in our DFT code, another code. On our DFT code's structures for 81 cases, VASP's barriers and energies differed from that code's by a mean 0.016 eV in r²SCAN+rVV10 (1.4% of their mean size), by 0.009 eV or less in HSE06-D3(BJ) and RPBE (under 1%), and by 0.031 eV in rev-vdW-DF2 (3%). In the 38 quickest of 64 cases that were repeated whole, r²SCAN+rVV10's values differed by a median 0.013 eV (1%). But three of those searches ended with another path or site, and had values up to fourfold, or 1.5 eV, apart.", "In our DFT code, a finer k-mesh moved barriers and reaction energies by under 0.01 eV on average (under 1%), and by 0.17 eV at most.", "Segregation energies can depend more on the k-mesh than that average, where the dopant gives a carrier. A dopant can also give its carrier to the surface's own states, and its energy then needn't have levelled off by the deep reference's layer. Those tests were in our DFT code.", "Energies are electronic ones, extrapolated to no smearing, with no zero-point, thermal or entropy terms and no spin–orbit coupling. They hold for this slab and coverage, and the slab's size wasn't varied for this case."], "doubts": ["Some of these results are doubtful; see the notes after them."], "values": [{"quantity": "segregation energy to an adatom's place", "definition": "The neutral slab's energy with the Y atom there, less that with it in the fifth atomic layer, so it's negative where the shallower site is favoured. There is one Y atom to 100 Å² of the face, so neither state is the dilute bulk's. Where a layer has several such sites, the lowest counts.", "eV": {"r²SCAN+rVV10": -0.5, "HSE06-D3(BJ)": -0.28, "rev-vdW-DF2": -0.51, "RPBE": -0.73}, "agreement": "The slab's 3 methods with dispersion agree on the sign, and span 0.23 eV, or 46% of r²SCAN+rVV10's value. RPBE, without dispersion, has the same sign as r²SCAN+rVV10."}, {"quantity": "segregation energy to the top atomic layer (a site that bears an adatom)", "definition": "As for the value before, at this site.", "eV": {"r²SCAN+rVV10": -1.4, "HSE06-D3(BJ)": -1.22, "rev-vdW-DF2": -1.29, "RPBE": -1.37}, "agreement": "The slab's 3 methods with dispersion agree on the sign, and span 0.18 eV, or 13% of r²SCAN+rVV10's value. RPBE, without dispersion, has the same sign as r²SCAN+rVV10."}, {"quantity": "segregation energy to the top atomic layer (a threefold site)", "definition": "As for the value before, at this site.", "eV": {"r²SCAN+rVV10": -3.18, "HSE06-D3(BJ)": -3.0, "rev-vdW-DF2": -2.83, "RPBE": -2.94}, "agreement": "The slab's 3 methods with dispersion agree on the sign, and span 0.35 eV, or 11% of r²SCAN+rVV10's value. RPBE, without dispersion, has the same sign as r²SCAN+rVV10."}, {"quantity": "segregation energy to the third atomic layer", "definition": "As for the value before, at this site.", "eV": {"r²SCAN+rVV10": -0.04, "HSE06-D3(BJ)": 0.07, "rev-vdW-DF2": -0.1, "RPBE": -0.16}, "agreement": "The slab's 3 methods with dispersion disagree on the sign, and span 0.17 eV. RPBE, without dispersion, has the same sign as r²SCAN+rVV10."}], "notes": ["HSE06-D3(BJ)'s exact exchange is on VASP's coarser grid (PRECFOCK = Fast). "], "states": {"about": "All of these are r²SCAN+rVV10's, unless a key names another method. An atom's number is its place in the cell, and a bonded neighbour is any atom within about 1.3 times the sum of the covalent radii, which at a saddle can be a mere contact. A slab's gap and edges are those of the whole thin slab at its k-points, surface states and underside included, so they aren't the material's own. Those points omit Γ, so they can overstate even the slab's gap, and serve only to compare states. The dipole is the whole cell's, and is positive where its positive end is on top. Bader's charges are left out where their basins were doubtful, and on a slab with covalent bonds between like atoms, where their signs can mislead. Hirshfeld's are on another scale, and are usually several times smaller. ", "each": [{"state": "Y in an adatom's place", "formula": "Al₆₂YB₃N₆₀H₉F₉", "forms_relaxed_by_dft": 1, "bonded_neighbours_Å": {"Y143": "Al1 2.97, Al4 2.97, Al6 2.98"}, "gap_eV": {"r²SCAN+rVV10": 1.21, "HSE06-D3(BJ)": 1.63}, "band_edges_from_the_vacuum_eV": {"r²SCAN+rVV10": {"highest_filled": -3.35, "lowest_empty": -2.14}, "HSE06-D3(BJ)": {"highest_filled": -3.49, "lowest_empty": -1.86}}, "dipole_e_Å": 1.17, "positions_Å": "Al1 3.61 0.05 18.70; Al4 6.21 1.55 18.70; Al6 3.61 3.05 18.70; Y143 4.48 1.55 21.12"}, {"state": "Y in the top atomic layer (a site that bears an adatom)", "formula": "Al₆₂YB₃N₆₀H₉F₉", "forms_relaxed_by_dft": 1, "bonded_neighbours_Å": {"Y6": "N16 2.25, N20 2.26, N17 2.26, Al143 3.16"}, "gap_eV": {"r²SCAN+rVV10": 1.06, "HSE06-D3(BJ)": 1.45}, "band_edges_from_the_vacuum_eV": {"r²SCAN+rVV10": {"highest_filled": -4.14, "lowest_empty": -3.08}, "HSE06-D3(BJ)": {"highest_filled": -4.26, "lowest_empty": -2.81}}, "dipole_e_Å": 0.67, "positions_Å": "Y6 3.60 3.07 19.25; N16 4.53 1.48 17.96; N17 1.71 3.10 18.03; N20 4.52 4.73 18.03; Al143 5.04 0.59 20.57"}, {"state": "Y in the top atomic layer (a threefold site)", "formula": "Al₆₂YB₃N₆₀H₉F₉", "forms_relaxed_by_dft": 1, "bonded_neighbours_Å": {"Y3": "N15 2.30, N13 2.30, N17 2.30"}, "gap_eV": {"r²SCAN+rVV10": 1.56, "HSE06-D3(BJ)": 1.97}, "band_edges_from_the_vacuum_eV": {"r²SCAN+rVV10": {"highest_filled": -4.4, "lowest_empty": -2.84}, "HSE06-D3(BJ)": {"highest_filled": -4.54, "lowest_empty": -2.57}}, "dipole_e_Å": 0.73, "positions_Å": "Y3 0.90 1.55 19.31; N13 1.84 -0.08 17.99; N15 -0.99 1.55 17.99; N17 1.84 3.19 17.99"}, {"state": "Y in the third atomic layer", "formula": "Al₆₂YB₃N₆₀H₉F₉", "forms_relaxed_by_dft": 2, "bonded_neighbours_Å": {"Y29": "N42 2.19, N43 2.19, N39 2.19, N17 2.26"}, "gap_eV": {"r²SCAN+rVV10": 1.34, "HSE06-D3(BJ)": 1.72}, "band_edges_from_the_vacuum_eV": {"r²SCAN+rVV10": {"highest_filled": -4.37, "lowest_empty": -3.03}, "HSE06-D3(BJ)": {"highest_filled": -4.52, "lowest_empty": -2.79}}, "dipole_e_Å": 0.71, "positions_Å": "N17 1.76 3.06 18.61; Y29 1.80 3.13 16.35; N39 0.81 1.40 15.45; N42 3.78 3.11 15.41; N43 0.80 4.83 15.41"}, {"state": "Y in the fifth atomic layer", "formula": "Al₆₂YB₃N₆₀H₉F₉", "forms_relaxed_by_dft": 2, "bonded_neighbours_Å": {"Y51": "N65 2.17, N63 2.17, N61 2.17, N39 2.26"}, "gap_eV": {"r²SCAN+rVV10": 1.42, "HSE06-D3(BJ)": 1.8}, "band_edges_from_the_vacuum_eV": {"r²SCAN+rVV10": {"highest_filled": -4.43, "lowest_empty": -3.01}, "HSE06-D3(BJ)": {"highest_filled": -4.57, "lowest_empty": -2.77}}, "dipole_e_Å": 0.54, "positions_Å": "N39 0.90 1.55 16.03; Y51 0.90 1.55 13.77; N61 1.89 -0.18 12.90; N63 -1.10 1.55 12.92; N65 1.90 3.28 12.92"}]}, "notes_on_the_results": {"doubts": ["As DFT relaxed the state “Y in an adatom's place”, N16–Y143 parted.", "As DFT relaxed the state “Y in the top atomic layer (a site that bears an adatom)”, Al12–Al143 formed.", "As DFT relaxed the state “Y in the fifth atomic layer”, Al3–N39 formed.", "The slab is bonded otherwise in the state “Y in an adatom's place” than in “Y in the fifth atomic layer” (Al3–N39 parted), so the energy between them includes that rebuilding.", "The slab is bonded otherwise in the state “Y in the top atomic layer (a site that bears an adatom)” than in “Y in the fifth atomic layer” (Al12–Al143 formed, and Al3–N39 parted), so the energy between them includes that rebuilding.", "The slab is bonded otherwise in the state “Y in the top atomic layer (a threefold site)” than in “Y in the fifth atomic layer” (Y3–N39 parted), so the energy between them includes that rebuilding.", "The slab is bonded otherwise in the state “Y in the third atomic layer” than in “Y in the fifth atomic layer” (Al3–N39 parted), so the energy between them includes that rebuilding."]}, "run_times": ["r²SCAN+rVV10 relaxation in VASP, with the learned potential PET-MAD choosing the steps, 7 runs (144 atoms): 1,097 to 5,614 s each on 32 vCPUs (AMD EPYC, Intel Xeon).", "r²SCAN+rVV10 single point in VASP, after a rough start in RPBE, 7 runs (144 atoms): 418 to 2,858 s each on 32 vCPUs (AMD EPYC, Intel Xeon).", "rev-vdW-DF2 single point in VASP, after a rough start in RPBE, 5 runs (144 atoms): 487 to 1,128 s each on 16 vCPUs (AMD EPYC, Intel Xeon).", "RPBE single point in VASP, after a rough start in RPBE, 5 runs (144 atoms): 349 to 1,046 s each on 16 vCPUs (AMD EPYC, Intel Xeon).", "HSE06-D3(BJ) single point in VASP, after a rough start in RPBE, 5 runs (144 atoms): 4,425 to 10,387 s each on 32 vCPUs (AMD EPYC, Intel Xeon)."]}